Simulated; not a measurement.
{"formula": "Dy2ZnS4", "space_group": "Pnma", "property": "point defect", "of": {"defect": "Zr on Dy's site", "site": ["Dy", "4a", 0, 0, 0]}, "method": {"name": "DD-RSH-CAM supercell at one k-point, with the atoms held where r²SCAN left them after a search in PBEsol, and corrected for its size", "program": "VASP 6.6.1, with our DFT code for the band gap and the permittivities, and pydefect 0.10.1 for the correction", "known_error": "Seventeen donors' levels were 0.19 eV from measured ones on average, but the six deeper than 0.1 eV were 0.4 off and the worst 1.7."}, "notes": ["Where Zr has a partly filled d or f shell, its levels are less sure, since its structures and spins come from semilocal functionals, and a hybrid too can misplace such a shell.", "Each charge's spin was chosen at a k-point that splits degenerate levels, and in PBEsol unless another came close there, so a higher one may be the true one. Only the nearest neighbours are listed, so longer bonds may be left out.", "The remaining notes are on the crystal's structure and ground state.", "Dy is calculated as trivalent, with its 4f electrons held in the core, so their moment and levels are left out. Its PAW file is pslibrary's, regenerated with an added f projector that was set by agreement with VASP.", "The gap in r²SCAN is usually too narrow, but the 4f levels that are left out, above all Pr's and Tb's, can really lie inside a wide gap, and make the real one narrower still."], "caution": "The crystal's structure or ground state is in some doubt; see the notes after the results.", "structure": {"cell": {"a": 13.49, "b": 7.879, "c": 6.301}, "sites": [["Dy", "4a", 0, 0, 0], ["Dy", "4c", 0.2336, 0.25, 0.4939], ["Zn", "4c", 0.4081, 0.25, 0.911], ["S", "4c", 0.069, 0.25, 0.7419], ["S", "4c", 0.4098, 0.25, 0.2731], ["S", "8d", 0.1681, 0.5154, 0.2454]], "relaxed_in": "r²SCAN", "starting_structure": "a calculated one from the Materials Project"}, "values": {"host_band_gap_eV": 3.85, "stable_charges": [1, 0, -1], "transition_levels": [{"charges": "+1/0", "above_valence_band_eV": 2.74, "below_conduction_band_eV": 1.11}, {"charges": "0/-1", "above_valence_band_eV": 3.57, "below_conduction_band_eV": 0.29}]}, "ground_state": {"method": "r²SCAN", "program": "our DFT code", "energy_above_hull_meV_per_atom": 19, "magnetic_order_without_4f_moments": "none"}, "notes_on_the_results": {"notes": ["Charges from +1 to −3 were calculated, in a supercell of 56 atoms whose images lie 10.1 Å apart. There, at one mean-value k-point, away from Γ, VASP relaxed 19 defect structures with PBEsol, and then, with r²SCAN, the best at each charge that the defect held. A relaxation stops, often at its first step in the second functional, once it is predicted to gain under 4 meV more in the first or 8 meV in the second, and that gain is counted. One that runs out of steps may have up to 50 meV left. The size correction (after Kumagai and Oba) uses a static permittivity of 12.2 to 14.8 by axis. Of two sites it is on the one that is lowest at a charge of +1, by 0.34 eV in PBEsol. Its other charges were started only there, and on another site its levels may differ.", "VASP then ran DD-RSH-CAM on four of the defect's structures and on the perfect cell, with the atoms held. Those are the states that were stable in r²SCAN or might become so, with any other spin that lay lowest in PBEsol but that neither of the two could hold, and the hybrid hasn't tested any other charge. The valence-band top is the perfect cell's highest level, moved by r²SCAN's step from its k-point to the true top, and the gap of 3.9 eV is DD-RSH-CAM's by our DFT code. The 4f electrons of Dy are held in the core, so any band edge, level or trapping that they would bring is left out. DD-RSH-CAM's share of exact exchange falls from 100% at short range to 18% at long range, which is the inverse of the crystal's electronic permittivity, and is half way between at 0.4 Å.", "As the Fermi level rises through the gap, the defect's charge goes from +1 to 0, then −1. (+1/0) lies 2.74 eV above the valence-band top and 1.11 eV below the conduction-band bottom. (0/−1) lies 3.57 eV above the valence-band top and 0.29 eV below the conduction-band bottom.", "Counting from the valence-band top, the study from r²SCAN's energies, in HSE06's gap of 3.3 eV, has (+1/0) at 2.40 eV; (0/−1) at 3.13 eV. That puts (+1/0) 0.92 eV and (0/−1) 0.19 eV below HSE06's conduction-band bottom.", "At a charge of +1, it has 6 S at 2.58 to 2.61 Å, where Dy had 6 S at 2.72 to 2.75 Å. At a charge of 0, with one unpaired electron and 81% of the atoms' spin on one Zr, it has 6 S at 2.65 Å, where Dy had 6 S at 2.72 to 2.75 Å. At a charge of −1, with two unpaired electrons and 71% of the atoms' spin on one Zr, it has 6 S at 2.68 to 2.71 Å, where Dy had 6 S at 2.72 to 2.75 Å.", "The remaining notes are on the crystal's structure and ground state.", "Learned potentials relaxed some other structures of this formula and put them higher, and DFT didn't calculate them, so one may still be lower."]}, "run_times": {"this_property": ["Our DFT code, r²SCAN DFPT permittivity and Born charges with their ground state (28 atoms, 24 k-points, 192-point k-mesh for the field's response in a reduced basis): 10 min on 16 vCPUs (Intel Xeon).", "Our DFT code, RPA@r²SCAN dielectric matrix at one q-point with its ground state (28 atoms, 2 k-points, 2,794 empty bands, 100 eV screening cutoff): 3.7 min on 16 vCPUs (AMD EPYC).", "Our DFT code, DD-RSH-CAM single point (28 atoms, 18 k-points): 2.8 min on 32 vCPUs (Intel Xeon).", "Our DFT code, r²SCAN single point (28 atoms, 18 k-points): 33 s on 4 vCPUs (Intel Xeon).", "Our DFT code, HSE06 single point (28 atoms, 18 k-points): 2.7 min on 32 vCPUs (Intel Xeon).", "Our DFT code, r²SCAN single point with band energies (28 atoms, 32 k-points, bands at 4 k-points): 10 s on 16 vCPUs (AMD EPYC).", "Our DFT code, r²SCAN DFPT Γ-point phonons, permittivity and Born charges with their ground state (28 atoms, 24 k-points, 192-point k-mesh for the field's response in a reduced basis): 13 min on 16 vCPUs (AMD EPYC).", "pydefect, finite-size charge corrections, 24 runs: 2 to 4 s each on 4 vCPUs, summing to 70 s.", "Its runs, timed or not, include those on the perfect crystal, and the semilocal search for the defect's structures."]}}